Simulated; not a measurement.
{"series": "added I (3/4 for each (1×1) cell), on bare fcc (110) faces of the class: metal", "what_changes": "the material, and with it the slab's cell and thickness", "about": "These values are gathered from the members' own records, and the series may have further members that aren't given here. A pair of members is compared in the methods that have both. The methods disagree on it if two put it in opposite orders, each by more than any stated margin, and it's otherwise too close to tell if one is within that margin. Signs are counted likewise. A percentage is null where the mean size is within the margin. Agreement between methods doesn't show that they're right.", "quantities": [{"quantity": "the mean energy of 1/2 I₂(g) → I(surface), in eV", "methods_and_checks": ["r²SCAN+rVV10, on the lowest structures that a search on learned potentials and DFT's relaxations found. A mean or a change counts from the starting surface. RPBE and rev-vdW-DF2 are single points on the r²SCAN+rVV10 structures and lattice, and of those only rev-vdW-DF2 has dispersion. The cell keeps the untreated lattice, so a modified layer can be strained. Energies have no zero-point, thermal or spin–orbit terms, and none is a barrier. Against measurements, r²SCAN+rVV10 overbound atoms on metals by a mean 12% of their bonds (28% for halogens), where RPBE erred by 5%, and its shifts of levels were off by 38%. Both missed our marks."], "members": [{"member": "bare Al(110), at 6.7 per nm²", "note": "The added atoms lie on the surface, and break none of its back bonds.", "r²SCAN+rVV10": -1.64, "RPBE": -1.05, "rev-vdW-DF2": -1.49}, {"member": "bare Cu(110), at 8.4 per nm²", "note": "Back bonds broken in the cell: 10. Added atoms that lie beneath a neighbour: 1. Atoms other than H, N, O, S and halogens that lie over 1.2 Å from the starting places that they best match: 2 Cu (up to 4.6 Å). New bonds among the surface's own atoms: 7 Cu–Cu.", "r²SCAN+rVV10": -1.72, "RPBE": -0.84, "rev-vdW-DF2": -1.45}], "agreement": {"margin": 0.03, "all methods": {"on_each_member's_sign": {"agree": 2, "disagree": 0}, "on_each_pair's_order": {"agree": 0, "disagree": 1}}, "RPBE against r²SCAN+rVV10": {"on_each_member's_sign": {"agree": 2, "disagree": 0}, "on_each_pair's_order": {"agree": 0, "disagree": 1}, "mean_difference": 0.735, "mean_absolute_difference_as_percent_of_the_mean_size": 43.7, "mean_absolute_difference_in_changes_between_members_as_percent_of_their_mean_size": 362.5}, "rev-vdW-DF2 against r²SCAN+rVV10": {"on_each_member's_sign": {"agree": 2, "disagree": 0}, "on_each_pair's_order": {"agree": 0, "disagree": 1}, "mean_difference": 0.21, "mean_absolute_difference_as_percent_of_the_mean_size": 12.5, "mean_absolute_difference_in_changes_between_members_as_percent_of_their_mean_size": 150.0}}}, {"quantity": "the change of the work function, in eV", "methods_and_checks": [{"for": ["bare Al(110), at 6.7 per nm²"], "about": "r²SCAN+rVV10, on the lowest structures that a search on learned potentials and DFT's relaxations found. A mean or a change counts from the starting surface. RPBE and rev-vdW-DF2 are single points on the r²SCAN+rVV10 structures and lattice, and of those only rev-vdW-DF2 has dispersion. The cell keeps the untreated lattice, so a modified layer can be strained. Energies have no zero-point, thermal or spin–orbit terms, and none is a barrier. Against measurements, r²SCAN+rVV10 overbound atoms on metals by a mean 12% of their bonds (28% for halogens), where RPBE erred by 5%, and its shifts of levels were off by 38%. Both missed our marks."}, {"for": ["bare Cu(110), at 8.4 per nm²"], "about": "r²SCAN+rVV10, on the lowest structures that a search on learned potentials and DFT's relaxations found. A mean or a change counts from the starting surface. RPBE and rev-vdW-DF2 are single points on the r²SCAN+rVV10 structures and lattice, and of those only rev-vdW-DF2 has dispersion. The cell keeps the untreated lattice, so a modified layer can be strained. Energies have no zero-point, thermal or spin–orbit terms, and none is a barrier. Against measurements, r²SCAN+rVV10 overbound atoms on metals by a mean 12% of their bonds (28% for halogens), where RPBE erred by 5%, and its shifts of levels were off by 38%. Both missed our marks. A rebuilt layer's shift of levels depends on the structure that its search ended in, which all the methods share. In 76 such layers a second search moved it by a mean 22% (0.24 eV) in r²SCAN+rVV10, and by up to 2 eV, with a change of sign. It moved 78 plain overlayers' shifts by a mean 4%, and seven of those by 0.05 to 0.5 eV."}], "members": [{"member": "bare Al(110), at 6.7 per nm²", "r²SCAN+rVV10": 0.55, "RPBE": 0.49, "rev-vdW-DF2": 0.54}, {"member": "bare Cu(110), at 8.4 per nm²", "r²SCAN+rVV10": 0.66, "RPBE": 0.62, "rev-vdW-DF2": 0.49}], "agreement": {"margin": 0.03, "all methods": {"on_each_member's_sign": {"agree": 2, "disagree": 0}, "on_each_pair's_order": {"agree": 0, "disagree": 1}}, "RPBE against r²SCAN+rVV10": {"on_each_member's_sign": {"agree": 2, "disagree": 0}, "on_each_pair's_order": {"agree": 1, "disagree": 0}, "mean_difference": -0.05, "mean_absolute_difference_as_percent_of_the_mean_size": 8.3, "mean_absolute_difference_in_changes_between_members_as_percent_of_their_mean_size": 18.2}, "rev-vdW-DF2 against r²SCAN+rVV10": {"on_each_member's_sign": {"agree": 2, "disagree": 0}, "on_each_pair's_order": {"agree": 0, "disagree": 1}, "mean_difference": -0.09, "mean_absolute_difference_as_percent_of_the_mean_size": 14.9, "mean_absolute_difference_in_changes_between_members_as_percent_of_their_mean_size": 145.5}}}]}